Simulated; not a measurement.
{"formula": "ZrNb2As", "space_group": "Cmcm", "property": "Bader charges", "method": {"name": "r²SCAN, with Bader's analysis of the density", "program": "our DFT code", "known_error": "In our tests on over 100 crystals, our DFT code's and VASP's mean charges of an element differed by 0.01 e in the median, and by about 0.3 e at most, in perchlorates, where our DFT code's match a calculation with all the electrons."}, "notes": ["A Bader charge is not an oxidation state: in a salt it's usually smaller, and in an alloy it also counts how the atoms share the space.", "Our own script averages the atoms' charges, and gives any maximum of the density on a bond between two like atoms of a non-metal or metalloid to those atoms.", "Electrons between the atoms, as in an electride, count as an atom's unless the density has a maximum there."], "values": {"mean_charges_e": {"Zr": 1.22, "Nb": 0.21, "As": -1.64}, "mean_basin_volumes_Å3": {"Zr": 16.1, "Nb": 19.1, "As": 20.2}}, "structure": {"cell": {"a": 3.583, "b": 10.097, "c": 8.241}, "sites": [["Zr", "4c", 0, 0.0385, 0.25], ["Nb", "8f", 0, 0.3522, 0.052], ["As", "4c", 0, 0.7529, 0.25]], "relaxed_in": "r²SCAN", "starting_structure": "a calculated one from the Alexandria database"}, "ground_state": {"method": "r²SCAN", "program": "our DFT code", "energy_above_hull_meV_per_atom": 82, "magnetic_order": "none"}, "repeats": [{"of": "Bader's analysis", "report": ["The program critic2 divided VASP's r²SCAN density of our DFT code's structure among the atoms by Bader's method.", "Bader charges, in e, as each element's mean: Zr +1.20, Nb +0.21 and As −1.61."]}], "run_times": {"this_property": ["Our DFT code, r²SCAN single point with Bader charges (8 atoms, 600 k-points): 32 s on 4 vCPUs (Intel Xeon)."]}}